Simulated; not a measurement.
{"series": "A metal's adatom takes a ligand from the terrace and desorbs (the metal and its face: Nb on Nb(110); the atoms of that element that it already has: 0; its other ligands, which are O atoms: 1; the atoms of that element on the cell's terrace: 1)", "what_changes": "the element that it takes", "about": "These values are gathered from the members' own records, and the series may have further members that aren't given here. A pair of members is compared in the methods that have both. The methods disagree on it if two put it in opposite orders, each by more than any stated margin, and it's otherwise too close to tell if one is within that margin. Signs are counted likewise. A percentage is null where the mean size is within the margin. Agreement between methods doesn't show that they're right.", "quantities": [{"quantity": "the barrier to the ligand's uptake, from the lowest earlier minimum, in eV", "methods_and_checks": ["Plane-wave PAW DFT on slabs in the DFT code, with no zero-point terms. A learned potential proposed the structures, r²SCAN+rVV10 converged them, and any other method is a single point on those. This sort of step hasn't been checked against measurements. In a related check of 14 measured bonds of H, O, Cl and I atoms to metals, r²SCAN+rVV10 overbound by a mean 12% (28% in the four with a halogen), where RPBE erred by 5%. RPBE has no dispersion term, so can put a state that dispersion binds, as it does a large adsorbed molecule, far too high. The methods' agreement is therefore also counted without it. Each member's path starts from just one arrangement. So a difference of several tenths of an eV, or as much as a barrier itself, may only reflect the side from which the ligand comes, or a missed path."], "members": [{"member": "F", "note": "Its own record lists a doubt. It counts from a form of the surface 0.12 eV below the prepared one.", "r²SCAN+rVV10": 0.46, "rev-vdW-DF2": 0.36, "RPBE": 0.31}, {"member": "Cl", "note": "Its own record lists a doubt. The barrier's saddle is that of the approach across the terrace, with the new bond's atoms still 5.1 Å apart. The new bond forms over another saddle than the barrier's, which r²SCAN+rVV10 puts at +0.33 eV from the surface before the step.", "r²SCAN+rVV10": 0.43, "rev-vdW-DF2": 0.36, "RPBE": 0.29}], "agreement": {"margin": 0.03, "all methods but RPBE": {"on_each_member's_sign": {"agree": 2, "disagree": 0}, "on_each_pair's_order": {"agree": 0, "disagree": 0, "too_close_to_tell": 1}}, "all methods": {"on_each_member's_sign": {"agree": 2, "disagree": 0}, "on_each_pair's_order": {"agree": 0, "disagree": 0, "too_close_to_tell": 1}}, "rev-vdW-DF2 against r²SCAN+rVV10": {"on_each_member's_sign": {"agree": 2, "disagree": 0}, "on_each_pair's_order": {"agree": 0, "disagree": 0, "too_close_to_tell": 1}, "mean_difference": -0.085, "mean_absolute_difference_as_percent_of_the_mean_size": 19.1, "mean_absolute_difference_in_changes_between_members_as_percent_of_their_mean_size": 100.0}, "RPBE against r²SCAN+rVV10": {"on_each_member's_sign": {"agree": 2, "disagree": 0}, "on_each_pair's_order": {"agree": 0, "disagree": 0, "too_close_to_tell": 1}, "mean_difference": -0.145, "mean_absolute_difference_as_percent_of_the_mean_size": 32.6, "mean_absolute_difference_in_changes_between_members_as_percent_of_their_mean_size": 33.3}}}, {"quantity": "the reaction energy of the ligand's uptake, to the lowest adsorbed product found, in eV", "methods_and_checks": ["Plane-wave PAW DFT on slabs in the DFT code, with no zero-point terms. A learned potential proposed the structures, r²SCAN+rVV10 converged them, and any other method is a single point on those. This sort of step hasn't been checked against measurements. In a related check of 14 measured bonds of H, O, Cl and I atoms to metals, r²SCAN+rVV10 overbound by a mean 12% (28% in the four with a halogen), where RPBE erred by 5%. RPBE has no dispersion term, so can put a state that dispersion binds, as it does a large adsorbed molecule, far too high. The methods' agreement is therefore also counted without it."], "members": [{"member": "F", "note": "Its own record lists a doubt. It counts from a form of the surface 0.12 eV below the prepared one.", "r²SCAN+rVV10": -0.02, "rev-vdW-DF2": -0.15, "RPBE": -0.22}, {"member": "Cl", "note": "Its own record lists a doubt.", "r²SCAN+rVV10": -0.01, "rev-vdW-DF2": -0.05, "RPBE": 0.02}], "agreement": {"margin": 0.03, "all methods but RPBE": {"on_each_member's_sign": {"agree": 0, "disagree": 0, "too_close_to_tell": 2}, "on_each_pair's_order": {"agree": 0, "disagree": 0, "too_close_to_tell": 1}}, "all methods": {"on_each_member's_sign": {"agree": 0, "disagree": 0, "too_close_to_tell": 2}, "on_each_pair's_order": {"agree": 0, "disagree": 0, "too_close_to_tell": 1}}, "rev-vdW-DF2 against r²SCAN+rVV10": {"on_each_member's_sign": {"agree": 0, "disagree": 0, "too_close_to_tell": 2}, "on_each_pair's_order": {"agree": 0, "disagree": 0, "too_close_to_tell": 1}, "mean_difference": -0.085, "mean_absolute_difference_as_percent_of_the_mean_size": null, "mean_absolute_difference_in_changes_between_members_as_percent_of_their_mean_size": null}, "RPBE against r²SCAN+rVV10": {"on_each_member's_sign": {"agree": 0, "disagree": 0, "too_close_to_tell": 2}, "on_each_pair's_order": {"agree": 0, "disagree": 0, "too_close_to_tell": 1}, "mean_difference": -0.085, "mean_absolute_difference_as_percent_of_the_mean_size": null, "mean_absolute_difference_in_changes_between_members_as_percent_of_their_mean_size": null}}}, {"quantity": "the desorption energy of the lowest adsorbed product found, in eV", "methods_and_checks": ["Plane-wave PAW DFT on slabs in the DFT code, with no zero-point terms. A learned potential proposed the structures, r²SCAN+rVV10 converged them, and any other method is a single point on those. This sort of step hasn't been checked against measurements. In a related check of 14 measured bonds of H, O, Cl and I atoms to metals, r²SCAN+rVV10 overbound by a mean 12% (28% in the four with a halogen), where RPBE erred by 5%. RPBE has no dispersion term, so can put a state that dispersion binds, as it does a large adsorbed molecule, far too high. The methods' agreement is therefore also counted without it."], "members": [{"member": "F", "note": "Its own record lists a doubt.", "r²SCAN+rVV10": 5.59, "rev-vdW-DF2": 5.32, "RPBE": 4.07}, {"member": "Cl", "note": "Its own record lists a doubt.", "r²SCAN+rVV10": 6.0, "rev-vdW-DF2": 5.7, "RPBE": 4.18}], "agreement": {"margin": 0.03, "all methods but RPBE": {"on_each_member's_sign": {"agree": 2, "disagree": 0}, "on_each_pair's_order": {"agree": 1, "disagree": 0}}, "all methods": {"on_each_member's_sign": {"agree": 2, "disagree": 0}, "on_each_pair's_order": {"agree": 1, "disagree": 0}}, "rev-vdW-DF2 against r²SCAN+rVV10": {"on_each_member's_sign": {"agree": 2, "disagree": 0}, "on_each_pair's_order": {"agree": 1, "disagree": 0}, "mean_difference": -0.285, "mean_absolute_difference_as_percent_of_the_mean_size": 4.9, "mean_absolute_difference_in_changes_between_members_as_percent_of_their_mean_size": 7.3}, "RPBE against r²SCAN+rVV10": {"on_each_member's_sign": {"agree": 2, "disagree": 0}, "on_each_pair's_order": {"agree": 1, "disagree": 0}, "mean_difference": -1.67, "mean_absolute_difference_as_percent_of_the_mean_size": 28.8, "mean_absolute_difference_in_changes_between_members_as_percent_of_their_mean_size": 73.2}}}, {"quantity": "the reaction energy, to the product in the gas, in eV", "methods_and_checks": ["Plane-wave PAW DFT on slabs in the DFT code, with no zero-point terms. A learned potential proposed the structures, r²SCAN+rVV10 converged them, and any other method is a single point on those. This sort of step hasn't been checked against measurements. In a related check of 14 measured bonds of H, O, Cl and I atoms to metals, r²SCAN+rVV10 overbound by a mean 12% (28% in the four with a halogen), where RPBE erred by 5%. RPBE has no dispersion term, so can put a state that dispersion binds, as it does a large adsorbed molecule, far too high. The methods' agreement is therefore also counted without it."], "members": [{"member": "F", "note": "Its own record lists a doubt. It counts from a form of the surface 0.12 eV below the prepared one.", "r²SCAN+rVV10": 5.57, "rev-vdW-DF2": 5.18, "RPBE": 3.85}, {"member": "Cl", "note": "Its own record lists a doubt.", "r²SCAN+rVV10": 5.99, "rev-vdW-DF2": 5.65, "RPBE": 4.2}], "agreement": {"margin": 0.03, "all methods but RPBE": {"on_each_member's_sign": {"agree": 2, "disagree": 0}, "on_each_pair's_order": {"agree": 1, "disagree": 0}}, "all methods": {"on_each_member's_sign": {"agree": 2, "disagree": 0}, "on_each_pair's_order": {"agree": 1, "disagree": 0}}, "rev-vdW-DF2 against r²SCAN+rVV10": {"on_each_member's_sign": {"agree": 2, "disagree": 0}, "on_each_pair's_order": {"agree": 1, "disagree": 0}, "mean_difference": -0.365, "mean_absolute_difference_as_percent_of_the_mean_size": 6.3, "mean_absolute_difference_in_changes_between_members_as_percent_of_their_mean_size": 11.9}, "RPBE against r²SCAN+rVV10": {"on_each_member's_sign": {"agree": 2, "disagree": 0}, "on_each_pair's_order": {"agree": 1, "disagree": 0}, "mean_difference": -1.76, "mean_absolute_difference_as_percent_of_the_mean_size": 30.4, "mean_absolute_difference_in_changes_between_members_as_percent_of_their_mean_size": 16.7}}}]}